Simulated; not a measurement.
{"formula": "KSrCoH6", "space_group": "F-43m", "property": "point defect", "of": {"defect": "Ca on K's site"}, "method": {"name": "HSE06 supercell at one k-point, with the atoms held where r²SCAN left them after a search in PBEsol, and corrected for its size", "program": "VASP 6.6.1, with our DFT code for the band gap and the permittivities, and pydefect 0.10.1 for the correction"}, "notes": ["Charges from +1 to −1 were calculated, in a supercell of 72 atoms whose images lie 10.7 Å apart. There, at one mean-value k-point, away from Γ, VASP relaxed eleven defect structures with PBEsol, and then, with r²SCAN, the best at each charge that the defect held. A relaxation stops, often at its first step in the second functional, once it is predicted to gain under 4 meV more in the first or 8 meV in the second, and that gain is counted. One that runs out of steps may have up to 50 meV left. The size correction (after Kumagai and Oba) uses a static permittivity of 7.7.", "Only the nearest neighbours are listed, so longer bonds may be left out.", "HSE06 may make the gap of a non-magnetic compound of Co far too wide, as it does pyrite's by over 1 eV, so levels may lie nearer one edge or both than is given.", "The remaining notes are on the crystal's structure and ground state.", "The gap in r²SCAN is typically 20 to 30% too narrow, by our tests."], "caution": "Some of these results are doubtful; see the notes after them.", "values": {"host_band_gap_eV": 4.38, "stable_charges": [1, 0], "further_charges_may_be_stable": true, "transition_levels": [{"charges": "+1/0", "above_valence_band_eV": 3.98, "below_conduction_band_eV": 0.4}]}, "structure": {"cell": {"a": 7.536}, "sites": [["K", "4a", 0, 0, 0], ["Sr", "4b", 0.5, 0.5, 0.5], ["Co", "4c", 0.25, 0.25, 0.25], ["H", "24g", 0.0448, 0.25, 0.25]], "relaxed_in": "r²SCAN", "starting_structure": "a calculated one, made by putting other elements into a structure from the Materials Project or the Crystallography Open Database and relaxing it with the learned potential PET-OMat"}, "ground_state": {"method": "r²SCAN", "program": "our DFT code", "energy_above_hull_meV_per_atom": 0, "magnetic_order": "none"}, "notes_on_the_results": {"notes": ["VASP then ran HSE06 on two of the defect's structures and on the perfect cell, with the atoms held. Those are the states that were stable in r²SCAN or might become so, and the hybrid hasn't tested any other charge. The valence-band top is the perfect cell's highest level, moved by r²SCAN's step from its k-point to the true top, and the gap of 4.4 eV is HSE06's by our DFT code.", "As the Fermi level rises through the gap, the defect's charge goes from +1 to 0. (+1/0) lies 3.98 eV above the valence-band top and 0.40 eV below the conduction-band bottom. No negative state was found to be stable in the gap (but no starting structure put a second electron into the first one's distortion).", "Counting from the valence-band top, the study from r²SCAN's energies, in the same gap, has (+1/0) at 3.72 eV. That study's energy at a charge of 0 isn't plain r²SCAN's, whose self-interaction tends to spread a carrier. The trapped electron's energy is taken from its orbital, as calculated in the same structure without that carrier. Not all of that study's levels are settled.", "At a charge of +1, it has 12 H at 2.54 Å and 4 Co at 3.11 Å, where K had 12 H at 2.69 Å and 4 Co at 3.26 Å. At a charge of 0, with one unpaired electron and 59% of the atoms' spin on one Co, it has 12 H at 2.45 to 2.60 Å and 4 Co at 3.07 to 3.14 Å, where K had 12 H at 2.69 Å and 4 Co at 3.26 Å.", "With self-interaction taken out, the study in r²SCAN traps an electron 0.66 eV from the conduction-band bottom, at a charge of 0. Methods can differ by half an eV or more on such a carrier, even on one structure.", "At a charge of −1 the extra electrons spread widely from each of the search's usual starting structures that settled in PBEsol, whose conduction band lies too low. So four distorted starting structures were relaxed again at a k-point where that band lies 0.22 eV higher. None gave a settled structure with those electrons localised in the gap. A DX centre isn't ruled out."], "on_the_method": {"known_error": "Twenty donors' levels were 0.13 eV from measured ones on average, but the eight deeper than 0.1 eV were 0.3 off and the worst 1.2."}}, "run_times": {"this_property": ["Our DFT code, r²SCAN single point (9 atoms, 5×5×5 k-mesh): 6 s on 4 vCPUs (Intel Xeon).", "Our DFT code, HSE06 single point with band energies (9 atoms, 5×5×5 k-mesh, bands at 2 k-points): 15 s on 16 vCPUs (Intel Xeon).", "Our DFT code, r²SCAN single point with band energies (9 atoms, 6×6×6 k-mesh, bands at 4 k-points): 9 s on 4 vCPUs (Intel Xeon).", "Our DFT code, r²SCAN DFPT Γ-point phonons, permittivity and Born charges with their ground state (9 atoms, 5×5×5 k-mesh, further k-points of its own for the field's response): 47 s on 4 vCPUs (Intel Xeon).", "pydefect, finite-size charge corrections, 15 runs: 1 to 3 s each on 4 vCPUs (AMD EPYC), summing to 31 s.", "Its runs, timed or not, include those on the perfect crystal, and the semilocal search for the defect's structures."]}}